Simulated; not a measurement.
{"formula": "LiBH4", "space_group": "Pnma", "property": "relaxed structure and ground state", "method": {"name": "LDA", "program": "dft", "in_general": "The crystal is relaxed with density functional theory in a plane-wave PAW code, using LDA, the local density approximation, with spin. DFT starts from a learned potential's guess (PET-MAD or PET-OMat) where that lies near the starting structure, and from the starting structure too where the guess goes far. A few collinear magnetic orders are tried wherever a moment survives, and the relaxation keeps the starting symmetry unless such an order lowers it. All this is at 0 K, for perfectly ordered crystals, without zero-point energy, spin–orbit coupling, a Hubbard U or long-range dispersion forces.", "caveats": ["Its PAW files were made for PBE, and in tests two programs' LDA formation energies typically differed by 0.01 eV per atom, and by 0.02 in oxides."]}, "values": {"volume_Å3_per_atom": 7.68, "density_g_per_cm3": 0.79, "formation_energy_eV_per_atom": -0.414, "band_gap_eV": 6.32, "least_direct_gap_eV": 6.44, "magnetic_order": "none"}, "structure": {"cell": {"a": 6.864, "b": 4.2, "c": 6.39}, "sites": [["Li", "4c", 0.1548, 0.25, 0.11], ["B", "4c", 0.303, 0.25, 0.4259], ["H", "4c", 0.4019, 0.25, 0.2655], ["H", "4c", 0.4071, 0.25, 0.5817], ["H", "8d", 0.1962, 0.0164, 0.4236]], "relaxed_in": "LDA", "starting_structure": "a calculated one from the Materials Project", "before_relaxation": {"space_group": "Pnma", "cell": {"a": 6.951, "b": 4.338, "c": 6.62}, "sites": [["Li", "4c", 0.1598, 0.25, 0.1091], ["B", "4c", 0.3035, 0.25, 0.4283], ["H", "4c", 0.3998, 0.25, 0.2741], ["H", "4c", 0.4082, 0.25, 0.5756], ["H", "8d", 0.199, 0.0253, 0.4274]]}}, "notes_on_the_results": {"notes": ["Relaxed LiBH₄: space group Pnma, 24 atoms in the primitive cell, 7.68 Å³ per atom, 0.79 g/cm³", "Neighbours: Li has 9 H at 1.91 to 2.25 Å. B has 4 H (2 at 1.22 and 2 at 1.23 Å). H1 has 1 B at 1.23 Å and 2 Li at 1.91 and 1.97 Å. H2 has 1 B at 1.23 Å and 3 Li (1 at 2.10 and 2 at 2.15 Å). H3 has 1 B at 1.22 Å and 2 Li at 1.93 and 2.25 Å. The shortest Li–B distance is 2.26 Å and Li–Li 3.30 Å.", "Formation energy: −0.414 eV per atom, from bcc Li (space group Im-3m), α-rhombohedral B (space group R-3m) and H₂ molecules.", "Magnetism: no moments survive from a start with parallel spins.", "Band gap (LDA): 6.32 eV, indirect, from Γ to a point near k = (0, 0.36, 0). The least direct gap is 6.44 eV, at a point near k = (0, 0, 0.07). Here k is in the reciprocal axes of the conventional cell."]}, "run_times": {"this_calculation": ["LDA single point, 2 runs (24 atoms): 5 s (48 k-points, spin-polarised) and 6 s (224 k-points) on 4 vCPUs (AMD EPYC).", "LDA relaxation (24 atoms, 48 k-points, 9 steps): 7 s on 4 vCPUs (AMD EPYC).", "LDA single point with band energies (24 atoms, 54 k-points, bands at 88 k-points): 3 s on 16 vCPUs (AMD EPYC).", "LDA single point with band energies (24 atoms, 54 k-points, bands at 17 k-points): 4 s on 4 vCPUs (AMD EPYC).", "Together these used 2.3 vCPU-minutes."]}}